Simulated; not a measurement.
{"formula": "Zr4CSb2P", "space_group": "P-3m1", "property": "plasma frequency and Fermi velocity", "method": {"name": "r²SCAN", "program": "The DFT code and BoltzTraP2 26.3.1", "known_error": "In our tests on 28 metals, its plasma frequencies missed the measured ones by 13% in the median and were mostly too high, most of all in the magnets Fe and FeSn, at 1.7 and 2.6 times the measured."}, "notes": ["BoltzTraP2 interpolated the bands from 1117 irreducible k-points. The sums over the Fermi surface are at 300 K, without spin–orbit coupling. The plasma frequency is Drude's, unscreened. All electrons are taken to have one mean free path λ, which isn't calculated. Correlations that make electrons heavier are left out."], "structure": {"cell": {"a": 3.65, "c": 13.624}, "sites": [["Zr", "2d", "1/3", "2/3", 0.0873], ["Zr", "2d", "1/3", "2/3", 0.3929], ["C", "1a", 0, 0, 0], ["Sb", "2d", "1/3", "2/3", 0.7577], ["P", "1b", 0, 0, 0.5]], "relaxed_in": "r²SCAN", "starting_structure": "a calculated one from the Open Quantum Materials Database"}, "values": {"plasma_frequency_eV": 3.02, "rms_fermi_velocity_1e5_m_per_s": 3.61, "resistivity_times_mean_free_path_1e-16_ohm_m2": 21.1, "lowest_plasma_frequency_eV": 2.96, "highest_plasma_frequency_eV": 3.15, "resistivity_times_mean_free_path_along_best_axis_1e-16_ohm_m2": 20.3, "resistivity_times_mean_free_path_along_worst_axis_1e-16_ohm_m2": 21.5}, "ground_state": {"method": "r²SCAN", "program": "dft", "energy_above_hull_meV_per_atom": 75, "magnetic_order": "none"}, "notes_on_the_results": {"notes": ["The plasma frequency is 2.96 eV in the ab plane and 3.15 along c, with a root mean square of 3.02. On their own k-mesh, these sums have 0.53 states per eV and atom at the Fermi level.", "The resistivity times λ is 21.5 × 10⁻¹⁶ Ω m² in the ab plane and 20.3 along c, with a harmonic mean of 21.1."]}, "run_times": {"this_property": ["r²SCAN single point with band energies (8 atoms, 363 k-points, bands at 77 k-points): 15 s on 4 vCPUs (AMD EPYC).", "r²SCAN single point with band energies, 6 runs (8 atoms, 363 k-points): from 7 s (bands at 165 k-points) to 16 s (bands at 1,117 k-points) on 16 vCPUs (AMD EPYC), summing to 62 s.", "BoltzTraP2, band interpolation and Boltzmann transport, 4 runs (8 atoms, 7 bands): from 3 s (77 irreducible k-points) to 8 s (1,117 irreducible k-points) on 4 vCPUs (Intel Xeon), summing to 18 s.", "Together these used 19 vCPU-minutes."]}}